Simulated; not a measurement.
{"formula": "K2Al2Sb2O7", "space_group": "P-3m1", "property": "electronic permittivity and Born charges", "method": {"name": "HSE06 perturbation theory, with the ions held, on the structure from r²SCAN", "program": "dft", "known_error": "In our tests of HSE06 on 19 crystals without moments, the electronic permittivity was typically 2% from the measured one, and at worst 35% too low."}, "notes": ["The indices and the reflectance, at normal incidence, hold well below the gap and above the vibrations, and the polarisability is by Clausius and Mossotti's relation. A single permittivity is a mean over directions, and the single index and the reflectance follow from the mean electronic permittivity. The principal indices are listed lowest first, and the birefringence is their spread.", "Tensors have x along a and y in the plane of a and b, and a Born tensor is that of the atom at its site's listed position, with a row for each direction of the field. An element's sites are numbered in the structure's order.", "The structure's stability wasn't tested in HSE06.", "The values leave out spin–orbit coupling.", "The remaining notes are on the crystal's structure and ground state.", "The gap in r²SCAN is typically 20 to 30% too narrow, by our tests."], "values": {"electronic_permittivity": 2.92, "refractive_index": 1.71, "principal_refractive_indices": [1.639, 1.741, 1.741], "birefringence": 0.102, "reflectance_below_the_gap": 0.068, "electronic_polarisability_Å3_per_formula_unit": 20.7, "electronic_permittivity_tensor": [[3.03, 0, 0], [0, 3.03, 0], [0, 0, 2.69]], "born_charges_e": [{"site": "K", "mean": 1.22, "tensor": [[1.14, 0, 0], [0, 1.14, 0], [0, 0, 1.38]]}, {"site": "Al", "mean": 2.74, "tensor": [[3.1, 0, 0], [0, 3.1, 0], [0, 0, 2.01]]}, {"site": "Sb", "mean": 2.39, "tensor": [[2.61, 0, 0], [0, 2.61, 0], [0, 0, 1.95]]}, {"site": "O1", "mean": -1.86, "tensor": [[-1.79, 0, 0], [0, -1.79, 0], [0, 0, -2.01]]}, {"site": "O2", "mean": -1.8, "tensor": [[-2.4, 0.73, -0.42], [0.73, -1.57, 0.24], [-0.15, 0.09, -1.44]]}]}, "structure": {"cell": {"a": 5.654, "c": 8.046}, "sites": [["K", "2d", "1/3", "2/3", 0.4086], ["Al", "2c", 0, 0, 0.213], ["Sb", "2d", "1/3", "2/3", 0.8443], ["O", "1a", 0, 0, 0], ["O", "6i", 0.1686, 0.8314, 0.7086]], "relaxed_in": "r²SCAN", "starting_structure": "a measured one from the Crystallography Open Database"}, "ground_state": {"method": "r²SCAN", "program": "dft", "energy_above_hull_meV_per_atom": 0, "magnetic_order": "none"}, "run_times": {"this_property": ["HSE06 single point (13 atoms, 18 k-points): 8 s on 16 vCPUs (AMD EPYC).", "HSE06 DFPT permittivity and Born charges with their ground state (13 atoms, 18 k-points, further k-points of its own for the field's response): 57 s on 16 vCPUs (AMD EPYC).", "Together these used 17 vCPU-minutes."]}}